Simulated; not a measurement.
{"formula": "CaAg2GaAl", "space_group": "Imm2", "property": "electric field gradients and quadrupole couplings", "method": {"name": "r²SCAN", "program": "dft", "known_error": "In our tests on 74 crystals, 83 quadrupole couplings of various elements lay typically 10% from the measured ones, and within 25% four times in five, though small ones can be far off."}, "notes": ["The gradients are for atoms at rest. Vzz is the tensor's principal value of largest size. A coupling is the size of eQVzz/h, for the isotope's tabulated quadrupole moment Q (Stone, IAEA, INDC(NDS)-0833, 2021). A site's number counts its element's sites in the structure's order."], "caution": "Some of these results are doubtful; see the notes after them.", "structure": {"cell": {"a": 4.193, "b": 4.325, "c": 11.414}, "sites": [["Ca", "2a", 0, 0, 0], ["Ag", "2a", 0, 0, 0.3872], ["Ag", "2b", 0, 0.5, 0.731], ["Ga", "2a", 0, 0, 0.6089], ["Al", "2b", 0, 0.5, 0.2474]], "relaxed_in": "r²SCAN", "starting_structure": "a calculated one from the Alexandria database"}, "values": {"sites": {"Ca": {"Vzz_1e21_V_per_m2": 1.09, "asymmetry": 0.7, "isotope": "43Ca", "quadrupole_coupling_size_MHz": 1.08, "highest_NQR_line_MHz": 0.219}, "Ag1": {"Vzz_1e21_V_per_m2": 5.89, "asymmetry": 0.8}, "Ag2": {"Vzz_1e21_V_per_m2": -3.34, "asymmetry": 0.75}, "Ga": {"Vzz_1e21_V_per_m2": 0.77, "asymmetry": 0.82, "isotope": "69Ga", "quadrupole_coupling_size_MHz": 3.19, "highest_NQR_line_MHz": 1.76}, "Al": {"Vzz_1e21_V_per_m2": -0.61, "asymmetry": 0.91, "Vzz_axis": "along c", "isotope": "27Al", "quadrupole_coupling_size_MHz": 2.16, "highest_NQR_line_MHz": 0.578}}}, "ground_state": {"method": "r²SCAN", "program": "dft", "energy_above_hull_meV_per_atom": 76, "magnetic_order": "none"}, "notes_on_the_results": {"notes": ["At Al, a coarser mesh of k-points changes the gradient by 5%.", "By Löwdin's projections, Al's p orbital along the axis of Vzz holds 0.86 electrons, and the two across it 0.81 each on average. These counts move charge from anions to cations, so they compare only between sites with like neighbours, and to about 0.03 electron. In our tests an imbalance of under 0.2 electron followed the gradient poorly.", "At Ca, Ag1, Ag2 and Ga, a coarser mesh of k-points may change the gradient by up to a quarter, or by 0.04 × 10²¹ V/m² where it is small.", "Where the asymmetry is near 1, Vzz's sign and axis say little."]}, "run_times": {"this_property": ["r²SCAN single point with electric field gradients (5 atoms, 3,840 k-points): 31 s on 16 vCPUs (Intel Xeon).", "r²SCAN single point with electric field gradients (5 atoms, 1,920 k-points): 41 s on 4 vCPUs (Intel Xeon).", "r²SCAN single point (5 atoms, 864 k-points): 29 s on 4 vCPUs (Intel Xeon).", "Together these used 13 vCPU-minutes."]}}